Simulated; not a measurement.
{"formula": "Ba6Ag5Zn", "space_group": "Cmmm", "property": "optical response and colour of a metal", "method": {"name": "r²SCAN", "program": "dft", "known_error": "In our tests on 21 metals, its reflectance near 633 nm missed the measured one by 4 percentage points in the median, but by 19 to 28 in copper, TiN and AuAl₂, and in an earlier test by 38 in VN."}, "notes": ["The spectrum is that of independent particles, without local fields or spin–orbit coupling. The free electrons' damping isn't calculated, but taken as 0.1 eV. The transitions between bands are smeared by 0.1 eV, and their lifetimes, which would smooth peaks and dips, are left out.", "A reflectance is a flat surface's at normal incidence, and the colour is that of its mirror reflection in daylight. They and ε are means over polarisations. The film is free-standing and has that mean ε, and the sunlight is AM1.5G. The sphere is far smaller than the wavelength, and a value for a range is a mean over photon energy. The dip is the lowest clear local minimum from 390 to 750 nm, and its place is only rough.", "r²SCAN puts the filled d bands of Ag too high, so any transitions from them begin too low, in a true metal by some tenths of an eV.", "The lowest plasmon is taken as the first energy at which ε₁ rises through zero with an ε₂ under 2, or under 5 if that zero is sharp. The strongest peak of energy loss can lie far higher."], "values": {"unscreened_plasma_energy_of_free_electrons_eV": 3.65, "least_unscreened_plasma_energy_over_polarisations_eV": 3.5, "polarisation_of_plasmon_and_onset": "none, as they are those of the mean ε", "lowest_plasmon_eV": 6.64, "interband_onset_eV": null, "reflectance_percent": {"450 nm": 51, "550 nm": 34, "633 nm": 25, "650 nm": 26}, "permittivity_at_633_nm": {"ε1": 2.1, "ε2": 4.9}, "dip_in_reflectance": {"wavelength_nm": 630, "reflectance_percent": 24}, "interband_ε2": {"0.5 eV": 22, "0.75 eV": 6.6, "1 eV": 5.0, "1.25 eV": 8.0, "1.5 eV": 7.6, "2 eV": 5.0, "3 eV": 7.8, "5 eV": 4.3}, "colour_CIELAB": {"L*": 65, "a*": -2, "b*": -19, "C*": 19}, "sunlight_absorbed_by_an_opaque_piece_percent": 48, "daylight_through_a_10_nm_film_percent": 46, "width_of_hyperbolic_range_eV": 0.0, "absorption_of_a_small_sphere_in_water_um2_per_um3": {"400 to 700 nm": 23, "700 to 1350 nm": 17}, "mean_interband_ε2_from_800_to_2500_nm": 8.0}, "structure": {"cell": {"a": 5.779, "b": 17.321, "c": 8.162}, "sites": [["Ba", "4k", 0, 0, 0.2522], ["Ba", "8n", 0, 0.3341, 0.2521], ["Ag", "2b", 0.5, 0, 0], ["Ag", "4i", 0, 0.1681, 0], ["Ag", "4j", 0, 0.1644, 0.5], ["Zn", "2c", 0.5, 0, 0.5]], "relaxed_in": "r²SCAN", "starting_structure": "a calculated one from the Alexandria database"}, "ground_state": {"method": "r²SCAN", "program": "dft", "energy_above_hull_meV_per_atom": 42, "magnetic_order": "none"}, "notes_on_the_results": {"notes": ["The free electrons' plasma energy is 3.65 eV (3.7 along a, 3.5 along b and 3.8 along c). The mean ε₁ first rises through zero at 1.84 eV, but with an ε₂ of 4.9 that is too damped to count as a plasmon. With such a loss a zero counts only if its width is under a fifth of its energy, and this one's width is 0.59 eV. The lowest zero that is sharp, or has little loss, is the plasmon at 6.64 eV. By axis, the lowest plasmons are: 6.65 eV (a zero at 1.82 eV is too damped) along a, 6.64 eV (a zero at 1.85 eV is too damped) along b and 6.64 eV (a zero at 1.87 eV is too damped) along c.", "Up to 8 eV, the mean ε₂ of the transitions between bands has local peaks of 8.8 at 1.4 eV, 14 at 2.6 eV, 4.3 at 5.0 eV and 2.2 at 7.0 eV. It is already over 1 at 0.3 eV, the lowest energy that is looked at, so no onset is given. A clear window, in which it stays under 1 just above the plasmon, is looked for only where the plasmon lies under 5 eV.", "Between 0.5 and 5 eV, a small sphere of it in water absorbs with its most prominent peak at 4.24 eV, where its cross-section for each volume is 99 μm² per μm³ and ε is −1.6 + 3.4i for the polarisation that absorbs most. The sphere's plasmon needs ε₁ near −3.5 and a small ε₂.", "From 1.82 eV to 1.87 eV, ε₁ is negative for one polarisation and positive for another. But to count as hyperbolic it has to be larger in size than ε₂ in both, and no such range is 0.05 eV wide. Within that stretch it comes nearest at 1.84 eV, where ε is 0.45 + 4.8i along a, −0.27 + 4.8i along b and −0.42 + 5.2i along c."]}, "run_times": {"this_property": ["r²SCAN single point with independent-particle optics (12 atoms, 144 k-points, 226 bands, k·p interpolation between the k-points): 3.8 min on 4 vCPUs (AMD EPYC)."]}}